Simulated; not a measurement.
{"formula": "CeNi", "space_group": "Cmcm", "property": "magnetic ground state among collinear orders", "method": {"name": "r²SCAN", "program": "dft", "known_error": "On compounds of Ce, Yb and the actinides in our tests, it told rightly whether a magnet has a net moment or is an antiferromagnet in 29 of 41, and gave moments to 30 of 43 that have no magnetic order."}, "notes": ["The moments are spins alone, and a site's is that within a sphere whose radius is about 0.4 of its atom's shortest bond.", "The polarisation is averaged over about 0.1 eV.", "A real form can lie above another if it is made at high pressure or temperature. DFT can also misrank two forms, as r²SCAN puts rutile above anatase, and hcp Co above bcc.", "r²SCAN leaves the 4f electron of trivalent Ce at the Fermi level, which can make an insulator a metal. A partly filled 4f shell has several states in r²SCAN, and a calculation can end in one that is up to 0.1 eV per atom above the lowest.", "r²SCAN can give a metal moments that are too large, or that the real one lacks, and can choose the wrong order.", "The moment on Ce is the spin alone, without the orbital moment, which opposes the spin and is usually larger."], "caution": "Some of these results are doubtful; see the notes after them.", "structure": {"cell": {"a": 3.581, "b": 11.029, "c": 4.151}, "sites": [["Ce", "4c", 0, 0.1361, 0.25], ["Ni", "4c", 0, 0.4233, 0.25]], "relaxed_in": "r²SCAN", "starting_structure": "a calculated one from the Materials Project"}, "values": {"magnetic_order": "ferromagnetic", "kind_of_order_is_decided_in_this_method": true, "net_moment_μB_per_formula_unit": 0.89, "magnetisation_T": 0.25, "site_moments_μB": {"Ce": 0.73, "Ni": -0.06}, "spin_polarisation_at_fermi_level_percent": 57, "list_of_orders": [{"order": "parallel spins", "energy_meV_per_magnetic_atom": 0}, {"order": "spins opposed in none of the Ce–Ce pairs at 3.58 Å, all at 3.65 Å and all at 5.81 Å", "energy_meV_per_magnetic_atom": 5.8}, {"order": "spins opposed in none of the Ce–Ce pairs at 3.58 Å, half at 3.65 Å and none at 5.81 Å", "energy_meV_per_magnetic_atom": 11.1}, {"order": "spins opposed in none of the Ce–Ce pairs at 3.58 Å, half at 3.65 Å and all at 5.81 Å", "energy_meV_per_magnetic_atom": 11.2}, {"order": "spins opposed in all of the Ce–Ce pairs at 3.58 Å, all at 3.65 Å and half at 5.81 Å", "energy_meV_per_magnetic_atom": 19.1}]}, "measured": ["Measurements find no magnetic order (quoted by Mizushima et al., Journal of the Physical Society of Japan, 1996)."], "ground_state": {"method": "r²SCAN", "program": "dft", "energy_above_hull_meV_per_atom": 123}, "notes_on_the_results": {"notes": ["By their coarse meshes of k-points, the list's energies can be several meV off.", "The crystal lies 123 meV per atom above another structure of this formula, one from Alexandria in space group Fd-3m.", "This is the lowest state found from 11 collinear starts. The list's distances and energies, per Ce, are from rougher runs with fewer k-points, on the structure relaxed from parallel spins. With the full k-points, and relaxed only where that promised a gain, the best other state lies 5.0 meV per Ce higher. The list leaves out further states, from +16.4 up."]}}